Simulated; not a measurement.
{"property": "adsorption energy", "adsorbate": "BF3", "adsorbate_name": "boron trifluoride", "adsorbate_formula": "BF3", "surface": "bare Rh(111)", "series": ["Adsorption of compounds of B on bare Rh(111), changing the ligands", "Adsorption of the compounds MF3 on bare Rh(111), changing the central atom M", "Adsorption of BF3 on the close-packed faces of bare metals, changing the metal"], "definition": "The energy of the slab with one adsorbate, less those of the relaxed clean slab and the free adsorbate, so that a negative one means binding. It has no zero-point, thermal or spin–orbit term.", "method": "Plane-wave PAW DFT, with a dipole correction and Gaussian smearing of 0.2 eV, extrapolated to none. r²SCAN+rVV10 relaxed the slabs at a cutoff of 570 eV with a shifted 2×2 mesh, and their energies are single points with a Γ-centred 3×3 mesh. rev-vdW-DF2 and vdW-DF2 each relaxed the lowest structure and its references again, with no search of its own (so a looser form may be lower in it) and with the slab scaled to its own lattice, at 510 eV (570 for vdW-DF2). The free adsorbate is in a box, at Γ with 0.01 eV of smearing. The DFT code's cutoffs are the middle of a smooth edge, and its single points have its search for lower electronic states. The slab's runs have no spin, though r²SCAN+rVV10 would lower the clean one's free energy at this smearing by 0.10 eV by making it magnetic, which is probably an artefact.", "slab": "The slab was cut from the bulk crystal, with 4 atomic layers. The lowest 2 are held at the bulk's places. Its cell has 64 Rh, and one adsorbate on one side, which is 1.01 per nm².", "search": "The learned potential PET-MAD with D3 and another learned potential proposed poses from 208 starts and 48 further moves. DFT took a few steps in 10 trials, and went on to relax 3. The search was for the whole molecule, and didn't look for its reactions, whose products may lie much lower. Starts were put in contact, so a barrier may lie between the gas and a structure here.", "known_errors": "Against 16 measured energies of NH₃ and small organic molecules on Cu, Ag, Au and Pt, r²SCAN+rVV10 failed our check. It missed them by 0.22 eV on average (31% of their mean), always binding too strongly, and changes between like cases by 0.22 eV (42%). The other methods' errors in the energies were 11% in rev-vdW-DF2, 34% in vdW-DF2 and 55% in RPBE (4 cases). None of those adsorbates had B or F. Against the RPA on its own structures, on Cu, Ru, Mo and TiN, r²SCAN+rVV10 bound molecules more strongly by 0.42 eV on average (44%, in 38 cases), and atoms and radicals by 0.45 eV (12%, in 17). rev-vdW-DF2 did so by 21% and 13%. In 70 random cases, two searches that were at least as thorough as this one differed by over 0.05 eV in five (by up to 1.2 eV, or about 50%), and in a sixth only one of them found a minimum with the molecule whole. So a lower structure is missed in a few per cent or more. In 25 cases, 1.3 to 2 times the area moved the energy by 0.02 eV on average (1%), and 0.19 at most. On ten metallic faces two more held layers moved CO's and O's energies by 0.06 eV on average (2%), and by 0.13 at most.", "adsorption_energy_eV": {"r²SCAN+rVV10": -0.36, "rev-vdW-DF2": -0.21, "vdW-DF2": -0.21}, "agreement": "The 3 functionals agree on the sign. They span 0.15 eV, or 42% of r²SCAN+rVV10's value.", "in_r²SCAN+rVV10": {"geometry": {"about": "A bond here is a distance within 0.4 Å of the sum of two covalent radii, or 0.3 Å with H.", "binding": "No atom of it is within bonding distance of the surface, and it has no ordinary hydrogen bond.", "pair_that_comes_nearest_to_a_bond_ang": {"adsorbate F to surface Rh": 3.02}, "height_of_its_lowest_B_over_the_outermost_Rh_ang": 2.97, "its_most_changed_bonds_free_and_adsorbed_ang": {"B–F": [[1.311, 1.317], [1.311, 1.317], [1.311, 1.317]]}, "largest_move_in_the_slab_but_for_H_ang": {"Rh": 0.01}, "shortest_distance_to_its_periodic_images_ang": 8.43}, "parts_of_the_energy_eV": {"straining_the_slab": 0.0, "straining_the_adsorbate": 0.02, "joining_the_two_in_those_shapes": -0.38}, "rVV10's_term_within_the_whole_eV": -0.22, "bader_charges_e": {"net_on_the_adsorbate's_atoms": -0.08}, "dipole_of_the_free_adsorbate_debye": 0.0, "work_function_clean_and_covered_eV": [5.23, 5.12], "d_band_centre_of_the_clean_site_from_the_fermi_level_eV": {"Rh": -1.91}, "vibrations": {"about": "Harmonic and unscaled. The slab is fixed. Modes against the surface are rough, and those under 100 cm⁻¹ aren't listed.", "free_per_cm": [1465, 1461, 886, 684, 477, 476], "adsorbed_per_cm": [1416, 1415, 864, 593, 464, 464], "change_of_zero_point_energy_on_adsorption_eV": 0.0}, "structure": {"about": "In Å, from the slab's nearest atom, with z along the outward normal.", "cell_ang": [[10.714, 0.0, 0.0], [-5.357, 9.279, 0.0], [0.0, 0.0, 23.0]], "adsorbate": ["B 1.34 -0.77 2.97", "F 1.34 -2.09 3.01", "F 2.48 -0.11 3.01", "F 0.20 -0.11 3.01"], "nearest_atoms_of_the_slab": ["Rh 0.00 0.00 0.00", "Rh 1.34 -2.33 0.00", "Rh 2.69 0.00 0.00", "Rh -1.34 -2.32 0.00", "Rh 1.34 2.32 0.00", "Rh 4.03 -2.32 0.00", "Rh -1.33 2.32 0.00", "Rh -2.67 0.00 0.00", "Rh 4.02 2.32 0.00", "Rh 0.00 -4.64 0.00"]}}, "as_the_other_functionals_relaxed_it": {"rev-vdW-DF2": {"lattice_longer_by_percent": 0.6, "distance_from_its_F_to_Rh_ang": 3.28}, "vdW-DF2": {"lattice_longer_by_percent": 4.3, "distance_from_its_F_to_Rh_ang": 3.46}}, "orbital_levels_from_the_vacuum_eV": {"about": "An empty level within 1.2 eV of the vacuum is left out.", "r²SCAN+rVV10": {"free_adsorbate": {"highest_filled": -10.54}}}, "runs_below": "They are those on the slab with its adsorbate, and any that ran out of memory. The references' had like inputs, and are left out with their warnings. The first steps were stopped after six on purpose, which the DFT code can call a failure.", "run_times": ["relaxations with a learned potential, and not DFT (68 atoms): 13 s on one shared H100.", "search for poses with the learned potential PET-MAD-S 1.6.0 and D3 (68 atoms): 984 s on 16 vCPUs (Intel Xeon).", "r²SCAN+rVV10 first steps from several poses in the DFT code, 3 runs (68 atoms): 295 to 603 s each on 8 vCPUs (AMD EPYC, Intel Xeon).", "r²SCAN+rVV10 relaxation, 3 runs (68 atoms): 155 to 409 s each on 8 vCPUs (AMD EPYC, Intel Xeon).", "r²SCAN+rVV10 forces at displaced structures, for vibrations, in the DFT code (68 atoms): 1,139 s on 8 vCPUs (AMD EPYC).", "r²SCAN+rVV10 single point (68 atoms): 1,014 s on 8 vCPUs (Intel Xeon).", "rev-vdW-DF2 relaxation (68 atoms): 167 s on 8 vCPUs (AMD EPYC).", "rev-vdW-DF2 single point (68 atoms): 88 s on 8 vCPUs (AMD EPYC).", "vdW-DF2 relaxation (68 atoms): 216 s on 8 vCPUs (Intel Xeon).", "vdW-DF2 single point (68 atoms): 78 s on 8 vCPUs (AMD EPYC)."]}